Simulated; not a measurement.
{"formula": "AgPd2AuF8", "space_group": "P-1", "property": "refractive index and optical absorption", "method": {"name": "r²SCAN+rVV10 by independent particles, moved to HSE06's gap, without excitons, local fields, phonons or spin–orbit coupling", "program": "dft", "known_error": "In our test on PbTe, whose gap spin–orbit coupling nearly closes, this method falsely made it a solar cell of 28% efficiency."}, "notes": ["Spin–orbit coupling, which is left out, may change the gap and this spectrum.", "The onsets share the error of HSE06's gap. We have no test on such magnets, and in our tests on 44 magnetic insulators of 3d metals HSE06 missed the measured gap by 0.7 eV on average.", "The remaining notes are on the crystal's structure and ground state.", "Without a U, the gap in r²SCAN+rVV10 of a compound with moments on an open d shell can be several times too narrow.", "With spin–orbit coupling a gap in r²SCAN+rVV10 is usually too narrow, so it needn't be nearer the real one than the gap without.", "r²SCAN+rVV10 can choose the wrong magnetic order, or give one to a crystal that really has none."], "caution": "Some of these results are doubtful; see the notes after them.", "structure": {"cell": {"a": 4.093, "b": 4.944, "c": 8.215, "alpha": 87.7, "beta": 86.74, "gamma": 87.42}, "sites": [["Ag", "1a", 0, 0, 0], ["Pd", "2i", 0.4899, 0.5046, 0.2475], ["Au", "1b", 0, 0, 0.5], ["F", "2i", 0.1062, 0.7548, 0.2968], ["F", "2i", 0.1252, 0.7338, 0.8032], ["F", "2i", 0.3895, 0.2615, 0.4411], ["F", "2i", 0.4124, 0.2512, 0.9407]], "relaxed_in": "r²SCAN+rVV10", "starting_structure": "a calculated one from the Alexandria database"}, "values": {"refractive_index_at_long_wavelengths": 2.67, "electronic_permittivity": 7.38, "refractive_index_at_589_nm": 1.74, "refractive_index_at_589_nm_by_polarisation": {"at 37° from b": 1.6, "at 51° from a": 1.98, "at 41° from c": 1.65}, "birefringence_at_long_wavelengths": 1.19, "birefringence_at_589_nm": 0.373, "abbe_number": null, "onset_of_direct_absorption_at_1_per_μm_eV": 1.19, "onset_above_band_gap_eV": 0.11, "onset_of_direct_absorption_at_10_per_μm_eV": 1.26, "direct_absorption_at_589_nm_per_μm": 38, "efficiency_of_an_ideal_solar_cell_0.5_μm_thick_by_direct_absorption_percent": 29.3}, "ground_state": {"method": "r²SCAN+rVV10", "program": "dft", "energy_above_hull_meV_per_atom": 106, "magnetic_order": "antiferromagnetic"}, "notes_on_the_results": {"notes": ["Spin–orbit coupling takes much of r²SCAN+rVV10's gap, so this spectrum, which lacks it, may be far from the real one.", "Every transition is moved up by 0.97 eV, which makes the least direct gap 1.17 eV, as in HSE06. The band gap in HSE06 is 1.08 eV, and without phonons nothing is absorbed between the two.", "The transition across r²SCAN+rVV10's least direct gap is forbidden or nearly so: its Kane energy 2|p|²/m is under 0.01 eV. No transition at that point up to 3.0 eV higher has a mean Kane energy of 1 eV. But absorption is strong just above that gap, so the transition across the least direct gap doesn't describe the edge.", "The polarisations' onsets lie close together: their spread, from where one reaches 1 per μm to where all do, is 0.06 eV.", "Up to 8 eV, the mean ε₂, smoothed by 0.1 eV, has 5 peaks, of which the lowest in energy and the most prominent are 12 at 1.4 eV, 10 at 1.8 eV, 2.2 at 4.9 eV and 2.7 at 7.9 eV.", "Light of 589 nm lies above the direct gap, so the index there is the real part of a complex one, which we haven't tested and which can change fast with the wavelength. The mean index doesn't rise from 656 nm to 486, where it is 2.16 and 1.54, so it has no Abbe number.", "The mean indices, the absorption, its onsets and the efficiency are from n and k averaged over the three principal polarisations, whose permittivities are the eigenvalues of the complex tensor. The electronic permittivity is the mean of those eigenvalues in the static limit, and so needn't be the mean index squared. At 589 nm the three polarisations have indices of 1.62, 1.65 and 1.94, and coefficients 4πk/λ of 3.2, 61 and 51 per μm. The principal polarisations aren't all linear here, so their indices differ from those of linear ones, which give the birefringence. Where the polarisations differ much, a real film or powder can be far from their mean, depending on its grains' size and orientation. Strong transitions at lower photon energies push at least one polarisation's ε₁ near or below zero there. Local fields and those transitions' lifetimes would move and weaken that resonance, so the values at this wavelength are only rough.", "Sunlight (AM1.5G) offers 44.6 mA/cm² above the band gap of 1.08 eV, of which a film 500 nm thick on a mirror, with no reflection at its front, absorbs 40.6 by direct transitions. With only the radiative loss of a perfect absorber with that gap, a film's efficiency would be 29.3%. That is as uncertain as the absorption near the edge.", "The shift exceeds the gap that it corrects, so the strength of the absorption near the edge is uncertain. Where that absorption is strong, the index is uncertain too, even at long wavelengths. In a magnet one shift for all transitions is crude, and those within an ion's own shell, which colour many such crystals, are missing. Local fields would lower the index and the absorption most for light polarised perpendicular to its layers. In our tests on four layered semiconductors, that index less the one within the layers was 0.2 to 0.6 too high, so a large birefringence may be half the real one, and a small one many times too small or of the wrong sign. If p, d or f levels of Au form a band edge, spin–orbit coupling mixes them, which can brighten a weak or forbidden transition, though not one that parity forbids."]}, "run_times": {"this_property": ["HSE06 single point with band energies (24 atoms, 20 k-points, bands at 8 k-points, spin-polarised): 60 s on 16 vCPUs (AMD EPYC).", "r²SCAN+rVV10 single point with independent-particle optics (24 atoms, 288 k-points, 72-point k-mesh for the optics, 222 bands, k·p interpolation between the k-points, spin-polarised): 2.1 min on 16 vCPUs (AMD EPYC).", "r²SCAN+rVV10 single point with independent-particle optics (24 atoms, 288 k-points, 1 k-point for the optics, 48 empty bands, spin-polarised): 3.7 min on 16 vCPUs (AMD EPYC).", "Together these used 1.8 vCPU-hours."]}}